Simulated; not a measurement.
{"formula": "C10H8N2O2S", "space_group": "P-1", "property": "electric field gradients and quadrupole couplings", "method": {"name": "r²SCAN+rVV10", "program": "dft", "known_error": "In our tests on 74 crystals, 83 quadrupole couplings of various elements lay typically 10% from the measured ones, and within 25% four times in five, though small ones can be far off."}, "notes": ["The gradients are for atoms at rest. Vzz is the tensor's principal value of largest size. A coupling is the size of eQVzz/h, for the isotope's tabulated quadrupole moment Q (Stone, IAEA, INDC(NDS)-0833, 2021). A site's number counts its element's sites in the structure's order.", "Our tests had no ²H, and no ¹⁴N in a molecule. Where water or a CH₃, NH₃ or NH₄ group turns, a measured coupling is an average, and can be far smaller.", "The remaining notes are on the crystal's structure and ground state.", "In a crystal of molecules, the gap in r²SCAN+rVV10 was typically 35 to 45% narrower than by G₀W₀ in our tests."], "caution": "Some of these results are doubtful; see the notes after them.", "structure": {"cell": {"a": 4.902, "b": 6.329, "c": 15.121, "alpha": 97.62, "beta": 97.04, "gamma": 90.81}, "sites": [["C", "2i", 0.1012, 0.4787, 0.359], ["C", "2i", 0.0875, 0.2842, 0.3929], ["C", "2i", 0.1214, 0.8615, 0.6464], ["C", "2i", 0.0889, 0.4746, 0.7112], ["C", "2i", 0.2911, 0.2332, 0.4687], ["C", "2i", 0.3391, 1.0347, 0.1545], ["C", "2i", 0.3118, 0.8169, 0.7175], ["C", "2i", 0.297, 0.6212, 0.7509], ["C", "2i", 0.4994, 0.4325, 0.1742], ["C", "2i", 0.4734, 1.0185, 0.245], ["H", "2i", 0.1389, 0.015, 0.6228], ["H", "2i", 0.2646, 0.5952, 0.3864], ["H", "2i", 0.073, 0.3218, 0.7352], ["H", "2i", 0.2985, 0.4687, 0.1959], ["H", "2i", 0.2457, 0.3161, 0.5333], ["H", "2i", 0.2885, 0.0624, 0.4725], ["H", "2i", 0.5725, 0.5671, 0.1445], ["H", "2i", 0.4993, 0.2825, 0.4599], ["O", "2i", 0.2938, 0.8377, 0.9471], ["O", "2i", 0.4127, 0.8735, 0.2865], ["N", "2i", 0.0147, 0.2407, 0.8986], ["N", "2i", 0.1482, 0.8885, 0.1224], ["S", "2i", 0.4321, 0.2173, 0.0815]], "relaxed_in": "r²SCAN+rVV10", "starting_structure": "a measured one from the Crystallography Open Database"}, "values": {"sites": {"C1": {"Vzz_1e21_V_per_m2": 3.2, "asymmetry": 0.07}, "C2": {"Vzz_1e21_V_per_m2": 3.06, "asymmetry": 0.24}, "C3": {"Vzz_1e21_V_per_m2": 3.06, "asymmetry": 0.09}, "C4": {"Vzz_1e21_V_per_m2": 2.92, "asymmetry": 0.11}, "C5": {"Vzz_1e21_V_per_m2": 0.75, "asymmetry": 0.24}, "C6": {"Vzz_1e21_V_per_m2": 3.88, "asymmetry": 0.9}, "C7": {"Vzz_1e21_V_per_m2": 2.12, "asymmetry": 0.51}, "C8": {"Vzz_1e21_V_per_m2": 2.54, "asymmetry": 0.55}, "C9": {"Vzz_1e21_V_per_m2": 1.89, "asymmetry": 0.48}, "C10": {"Vzz_1e21_V_per_m2": 3.74, "asymmetry": 0.35}, "H1": {"Vzz_1e21_V_per_m2": 2.85, "asymmetry": 0.05, "isotope": "2H", "quadrupole_coupling_size_MHz": 0.197, "highest_NQR_line_MHz": 0.15}, "H2": {"Vzz_1e21_V_per_m2": 2.83, "asymmetry": 0.05, "isotope": "2H", "quadrupole_coupling_size_MHz": 0.196, "highest_NQR_line_MHz": 0.149}, "H3": {"Vzz_1e21_V_per_m2": 2.88, "asymmetry": 0.06, "isotope": "2H", "quadrupole_coupling_size_MHz": 0.199, "highest_NQR_line_MHz": 0.152}, "H4": {"Vzz_1e21_V_per_m2": 2.68, "asymmetry": 0.02, "isotope": "2H", "quadrupole_coupling_size_MHz": 0.185, "highest_NQR_line_MHz": 0.14}, "H5": {"Vzz_1e21_V_per_m2": 2.74, "asymmetry": 0.02, "isotope": "2H", "quadrupole_coupling_size_MHz": 0.19, "highest_NQR_line_MHz": 0.143}, "H6": {"Vzz_1e21_V_per_m2": 2.82, "asymmetry": 0.04, "isotope": "2H", "quadrupole_coupling_size_MHz": 0.195, "highest_NQR_line_MHz": 0.148}, "H7": {"Vzz_1e21_V_per_m2": 2.72, "asymmetry": 0.05, "isotope": "2H", "quadrupole_coupling_size_MHz": 0.188, "highest_NQR_line_MHz": 0.143}, "H8": {"Vzz_1e21_V_per_m2": 2.79, "asymmetry": 0.04, "isotope": "2H", "quadrupole_coupling_size_MHz": 0.193, "highest_NQR_line_MHz": 0.146}, "O1": {"Vzz_1e21_V_per_m2": 15.0, "asymmetry": 0.35, "isotope": "17O", "quadrupole_coupling_size_MHz": 9.29, "highest_NQR_line_MHz": 2.72}, "O2": {"Vzz_1e21_V_per_m2": -16.0, "asymmetry": 0.05, "isotope": "17O", "quadrupole_coupling_size_MHz": 9.9, "highest_NQR_line_MHz": 2.97}, "N1": {"Vzz_1e21_V_per_m2": 8.31, "asymmetry": 0.2, "Vzz_axis": "at 88° to its shortest bond (to N)", "isotope": "14N", "quadrupole_coupling_size_MHz": 4.11, "highest_NQR_line_MHz": 3.29}, "N2": {"Vzz_1e21_V_per_m2": -1.6, "asymmetry": 0.08, "Vzz_axis": "towards a neighbouring N", "isotope": "14N", "quadrupole_coupling_size_MHz": 0.789, "highest_NQR_line_MHz": 0.608}, "S": {"Vzz_1e21_V_per_m2": -19.8, "asymmetry": 0.26, "isotope": "33S", "quadrupole_coupling_size_MHz": 33.1, "highest_NQR_line_MHz": 16.8}}}, "ground_state": {"method": "r²SCAN+rVV10", "program": "dft", "energy_above_hull_meV_per_atom": 334, "magnetic_order": "none"}, "notes_on_the_results": {"notes": ["By Löwdin's projections, N1's p orbital along the axis of Vzz holds 0.90 electrons, and the two across it 1.24 each on average; N2's p orbital along the axis of Vzz holds 1.17 electrons, and the two across it 1.18 each on average. These counts move charge from anions to cations, so they compare only between sites with like neighbours, and to about 0.03 electron. In our tests such counts followed large changes of a gradient, but not always those of about 10%.", "Where the asymmetry is near 1, Vzz's sign and axis say little.", "The remaining notes are on the crystal's structure and ground state.", "The crystal's relaxation moved far from the starting structure.", "Its cell's b ends 10% shorter than in the measured structure from which it began. The calculation leaves out thermal and zero-point expansion."]}, "run_times": {"this_property": ["r²SCAN+rVV10 single point with electric field gradients (46 atoms, 84 k-points): 16 s on 16 vCPUs (AMD EPYC).", "r²SCAN+rVV10 single point (46 atoms, 84 k-points): 30 s on 16 vCPUs (AMD EPYC).", "Together these used 12 vCPU-minutes."]}}